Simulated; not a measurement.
{"formula": "Rb2NaAl6F21", "space_group": "C2", "property": "point defect", "of": {"defect": "Al on Na's site"}, "method": {"name": "HSE06 supercell at one k-point, with the atoms held where r²SCAN left them after a search in PBEsol, and corrected for its size", "program": "VASP 6.6.1, with our DFT code for the band gap and the permittivities, and pydefect 0.10.1 for the correction"}, "notes": ["Only the nearest neighbours are listed, so longer bonds may be left out.", "The remaining notes are on the crystal's structure and ground state.", "The gap of a halide in r²SCAN is typically 25 to 35% too narrow, by our tests."], "caution": "Some of these results are doubtful; see the notes after them.", "values": {"host_band_gap_eV": 9.56, "stable_charges": [2, 0], "further_charges_may_be_stable": true, "transition_levels": [{"charges": "+2/0", "above_valence_band_eV": 7.45, "below_conduction_band_eV": 2.11}]}, "structure": {"cell": {"a": 12.044, "b": 6.975, "c": 10.149, "beta": 113.2}, "sites": [["Rb", "4c", 0.1368, 0, 0.9067], ["Na", "2a", 0, 0.4787, 0], ["Al", "4c", 0.0635, 0.4651, 0.6909], ["Al", "4c", 0.1867, 0.2154, 0.31], ["Al", "4c", 0.1867, 0.716, 0.307], ["F", "2b", 0, 0.5127, 0.5], ["F", "4c", 0.0347, 0.6489, 0.2861], ["F", "4c", 0.0526, 0.2839, 0.3397], ["F", "4c", 0.1075, 0.2239, 0.1252], ["F", "4c", 0.1231, 0.4222, 0.8757], ["F", "4c", 0.1402, 0.717, 0.12], ["F", "4c", 0.1454, 0.9647, 0.3118], ["F", "4c", 0.1603, 0.2833, 0.6641], ["F", "4c", 0.1754, 0.6495, 0.712], ["F", "4c", 0.2308, 0.4656, 0.3133], ["F", "4c", 0.2305, 0.7045, 0.4989]], "relaxed_in": "r²SCAN", "starting_structure": "a measured one from the Crystallography Open Database"}, "ground_state": {"method": "r²SCAN", "program": "our DFT code", "energy_above_hull_meV_per_atom": 1, "magnetic_order": "none"}, "notes_on_the_results": {"notes": ["By its imaginary polar vibration the perfect crystal would distort at 0 K, and these numbers are for the undistorted form.", "Charges from +2 to 0 were calculated, in a supercell of 90 atoms whose images lie 10.1 Å apart. There, at one mean-value k-point, away from Γ, VASP relaxed eleven defect structures with PBEsol, and then, with r²SCAN, the best at each charge that the defect held. A relaxation stops, often at its first step in the second functional, once it is predicted to gain under 4 meV more in the first or 8 meV in the second, and that gain is counted. One that runs out of steps may have up to 50 meV left. The size correction (after Kumagai and Oba) uses a static permittivity taken as 4.8 to 11.6 by axis. In our DFT code's perturbation theory with r²SCAN a polar vibration is imaginary, at 26i cm⁻¹, so the crystal has no static permittivity of its own, and that vibration is taken as real and very soft.", "VASP then ran HSE06 on three of the defect's structures and on the perfect cell, with the atoms held. Those are the states that were stable in r²SCAN or might become so, and the hybrid hasn't tested any other charge. The valence-band top is the perfect cell's highest level, moved by r²SCAN's step from its k-point to the true top, and the gap of 9.6 eV is HSE06's by our DFT code.", "As the Fermi level rises through the gap, the defect's charge goes from +2 to 0. (+2/0) lies 7.45 eV above the valence-band top and 2.11 eV below the conduction-band bottom. It takes more than one electron at once (negative U), and there the charge +1 lies 0.48 eV higher. No negative state was found to be stable in the gap.", "Counting from the valence-band top, the study from r²SCAN's energies, in the same gap, has (+2/0) at 7.58 eV.", "At a charge of +2, it has 6 F at 1.85 Å, where Na had 6 F at 2.27 to 2.34 Å. At a charge of 0, it has 4 F at 2.03 to 2.46 Å, where Na had 6 F at 2.27 to 2.34 Å (of which 2 F are now 2.81 to 2.92 Å away), and lies 0.3 Å off the site.", "No run was made at a negative charge, since the search stops where PBEsol shows no level of the defect's own for more electrons, so such a state isn't ruled out.", "HSE06 often makes so wide a gap too narrow, by a few tenths of an eV or, in the widest, by over 2 eV, so levels may lie further from one edge or both than is given, and one just inside the true gap may be missed."], "on_the_method": {"known_error": "This sort of defect wasn't checked systematically, but donors' levels deeper than 0.1 eV were 0.3 eV from measured ones on average, and anion vacancies' 0.5 eV."}}, "run_times": {"this_property": ["Our DFT code, r²SCAN single point (30 atoms, 24 k-points): 17 s on 4 vCPUs (Intel Xeon).", "Our DFT code, HSE06 single point with band energies (30 atoms, 15 k-points, bands at 1 k-point): 96 s on 16 vCPUs (AMD EPYC).", "Our DFT code, r²SCAN single point with band energies (30 atoms, 63 k-points, bands at 4 k-points): 12 s on 16 vCPUs (AMD EPYC).", "Our DFT code, r²SCAN DFPT Γ-point phonons, permittivity and Born charges with their ground state (30 atoms, 24 k-points, further k-points of its own for the field's response): 72 s on 16 vCPUs (AMD EPYC).", "pydefect, finite-size charge corrections, 10 runs: 2 to 3 s each on 4 vCPUs, summing to 23 s.", "Its runs, timed or not, include those on the perfect crystal, and the semilocal search for the defect's structures."]}}